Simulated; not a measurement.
{"formula": "C8H4FNO2", "space_group": "P2_1/c", "property": "electric field gradients and quadrupole couplings", "method": {"name": "r²SCAN+rVV10", "program": "dft", "known_error": "In our tests on 74 crystals, 83 quadrupole couplings of various elements lay typically 10% from the measured ones, and within 25% four times in five, though small ones can be far off."}, "notes": ["The gradients are for atoms at rest. Vzz is the tensor's principal value of largest size. A coupling is the size of eQVzz/h, for the isotope's tabulated quadrupole moment Q (Stone, IAEA, INDC(NDS)-0833, 2021). A site's number counts its element's sites in the structure's order.", "Our tests had no ²H, and no ¹⁴N in a molecule. Where water or a CH₃, NH₃ or NH₄ group turns, a measured coupling is an average, and can be far smaller."], "caution": "Some of these results are doubtful; see the notes after them.", "structure": {"cell": {"a": 3.664, "b": 12.018, "c": 14.712, "beta": 89.02}, "sites": [["C", "4e", 0.009, 0.2164, 0.0677], ["C", "4e", 0.0173, 0.6782, 0.8915], ["C", "4e", 0.1185, 0.1622, 0.6941], ["C", "4e", 0.1679, 0.7252, 0.52], ["C", "4e", 0.1619, 0.1267, 0.1133], ["C", "4e", 0.2767, 0.2502, 0.7401], ["C", "4e", 0.2952, 0.1447, 0.2], ["C", "4e", 0.307, 0.6518, 0.0242], ["H", "4e", 0.1745, 0.0449, 0.0822], ["H", "4e", 0.2783, 0.5233, 0.928], ["H", "4e", 0.3859, 0.2357, 0.807], ["H", "4e", 0.4188, 0.0775, 0.2373], ["O", "4e", 0.2168, 0.6578, 0.5797], ["O", "4e", 0.4913, 0.6114, 0.0843], ["N", "4e", 0.1926, 0.6013, 0.9473], ["F", "4e", 0.0978, 0.0608, 0.7322]], "relaxed_in": "r²SCAN+rVV10", "starting_structure": "a measured one from the Crystallography Open Database"}, "values": {"sites": {"C1": {"Vzz_1e21_V_per_m2": 1.37, "asymmetry": 0.51}, "C2": {"Vzz_1e21_V_per_m2": -2.81, "asymmetry": 0.02}, "C3": {"Vzz_1e21_V_per_m2": 4.09, "asymmetry": 0.82}, "C4": {"Vzz_1e21_V_per_m2": 4.21, "asymmetry": 0.21}, "C5": {"Vzz_1e21_V_per_m2": 3.48, "asymmetry": 0.21}, "C6": {"Vzz_1e21_V_per_m2": 3.44, "asymmetry": 0.32}, "C7": {"Vzz_1e21_V_per_m2": 2.83, "asymmetry": 0.22}, "C8": {"Vzz_1e21_V_per_m2": 3.63, "asymmetry": 0.54}, "H1": {"Vzz_1e21_V_per_m2": 2.77, "asymmetry": 0.05, "isotope": "2H", "quadrupole_coupling_size_MHz": 0.191, "highest_NQR_line_MHz": 0.146}, "H2": {"Vzz_1e21_V_per_m2": 2.86, "asymmetry": 0.17, "isotope": "2H", "quadrupole_coupling_size_MHz": 0.198, "highest_NQR_line_MHz": 0.157}, "H3": {"Vzz_1e21_V_per_m2": 2.75, "asymmetry": 0.04, "isotope": "2H", "quadrupole_coupling_size_MHz": 0.19, "highest_NQR_line_MHz": 0.144}, "H4": {"Vzz_1e21_V_per_m2": 2.9, "asymmetry": 0.06, "isotope": "2H", "quadrupole_coupling_size_MHz": 0.2, "highest_NQR_line_MHz": 0.153}, "O1": {"Vzz_1e21_V_per_m2": -17.6, "asymmetry": 0.38, "isotope": "17O", "quadrupole_coupling_size_MHz": 10.9, "highest_NQR_line_MHz": 3.18}, "O2": {"Vzz_1e21_V_per_m2": -14.5, "asymmetry": 0.13, "isotope": "17O", "quadrupole_coupling_size_MHz": 8.97, "highest_NQR_line_MHz": 2.68}, "N": {"Vzz_1e21_V_per_m2": -6.71, "asymmetry": 0.34, "Vzz_axis": "at 86° to the line to its nearest atom, an H", "isotope": "14N", "quadrupole_coupling_size_MHz": 3.31, "highest_NQR_line_MHz": 2.77}, "F": {"Vzz_1e21_V_per_m2": 27.7, "asymmetry": 0.16}}}, "ground_state": {"method": "r²SCAN+rVV10", "program": "dft", "energy_above_hull_meV_per_atom": 299, "magnetic_order": "none"}, "notes_on_the_results": {"notes": ["By Löwdin's projections, N's p orbital along the axis of Vzz holds 1.58 electrons, and the two across it 1.25 each on average. These counts move charge from anions to cations, so they compare only between sites with like neighbours, and to about 0.03 electron. In our tests such counts followed large changes of a gradient, but not always those of about 10%.", "Where the asymmetry is near 1, Vzz's sign and axis say little.", "The remaining notes are on the crystal's structure and ground state.", "Its volume ends 5% smaller than in the measured structure from which it began. The calculation leaves out thermal and zero-point expansion.", "In our tests on crystals of molecules, so narrow a gap in r²SCAN+rVV10 was typically 25 to 40% narrower than HSE06's, which may itself be too narrow."]}, "run_times": {"this_property": ["r²SCAN+rVV10 single point with electric field gradients (64 atoms, 64 k-points): 47 s on 16 vCPUs (Intel Xeon).", "r²SCAN+rVV10 single point (64 atoms, 64 k-points): 57 s on 16 vCPUs (Intel Xeon).", "Together these used 28 vCPU-minutes."]}}